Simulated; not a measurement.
{"formula": "C44H30N4", "space_group": "P-1", "property": "band gap", "method": {"name": "HSE06, without phonons or spin–orbit coupling, but for the values that name the coupling", "program": "dft", "known_error": ""}, "notes": ["Coordinates of k are in the reciprocal axes of the conventional cell."], "structure": {"cell": {"a": 6.344, "b": 10.25, "c": 11.969, "alpha": 93.02, "beta": 100.18, "gamma": 101.14}, "sites": [["C", "2i", 0.0238, 0.3078, 0.0559], ["C", "2i", 0.0188, 0.2885, 0.7096], ["C", "2i", 0.0328, 0.8361, 0.5813], ["C", "2i", 0.0481, 0.7621, 0.0509], ["C", "2i", 0.0619, 0.8092, 0.4691], ["C", "2i", 0.1001, 0.2841, 0.6128], ["C", "2i", 0.1079, 0.6171, 0.8998], ["C", "2i", 0.1521, 0.2502, 0.3805], ["C", "2i", 0.1719, 0.3891, 0.3885], ["C", "2i", 0.1621, 0.951, 0.7803], ["C", "2i", 0.1721, 0.9324, 0.6625], ["C", "2i", 0.1909, 0.8043, 0.3132], ["C", "2i", 0.2507, 0.7553, 0.1169], ["C", "2i", 0.311, 0.6114, 0.9634], ["C", "2i", 0.3071, 0.1958, 0.3346], ["C", "2i", 0.3435, 0.4713, 0.3526], ["C", "2i", 0.3271, 0.8268, 0.2322], ["C", "2i", 0.3422, 0.0438, 0.8325], ["C", "2i", 0.381, 0.6789, 0.0714], ["C", "2i", 0.4774, 0.2779, 0.2975], ["C", "2i", 0.4963, 0.4156, 0.3067], ["C", "2i", 0.468, 0.0861, 0.7484], ["H", "2i", 0.0522, 0.1768, 0.9155], ["H", "2i", 0.0499, 0.4324, 0.4218], ["H", "2i", 0.0509, 0.564, 0.8158], ["H", "2i", 0.0377, 0.8959, 0.8201], ["H", "2i", 0.0916, 0.3482, 0.7888], ["H", "2i", 0.182, 0.3029, 0.1057], ["H", "2i", 0.2552, 0.3366, 0.5975], ["H", "2i", 0.2933, 0.0886, 0.3298], ["H", "2i", 0.3554, 0.5786, 0.3597], ["H", "2i", 0.4158, 0.5542, 0.9292], ["H", "2i", 0.389, 0.0775, 0.9219], ["H", "2i", 0.414, 0.0222, 0.5726], ["H", "2i", 0.3696, 0.5209, 0.7217], ["H", "2i", 0.4044, 0.7654, 0.739], ["H", "2i", 0.5381, 0.6727, 0.1219], ["N", "2i", 0.2363, 0.8629, 0.4223], ["N", "2i", 0.3577, 0.0176, 0.6468]], "relaxed_in": "r²SCAN+rVV10", "starting_structure": "a measured one from the Crystallography Open Database"}, "values": {"band_gap_eV": 1.97, "gap_type": "indirect, but nearly direct", "valence_top_at": "zone-boundary point k = (−0.5, 0.5, 0.5)", "conduction_bottom_at": "zone-boundary point k = (0.5, 0, 0)", "least_direct_gap_eV": 1.99, "least_direct_gap_at": "zone-boundary point k = (0.5, 0, −0.5)", "band_gap_with_spin_orbit_eV": 1.97}, "ground_state": {"method": "r²SCAN+rVV10", "program": "dft", "energy_above_hull_meV_per_atom": 196, "band_gap_eV": 1.6, "magnetic_order": "none"}, "notes_on_the_results": {"notes": ["Spin–orbit coupling doesn't change the gap in r²SCAN on this structure, and so is taken not to change HSE06's.", "The remaining notes are on the crystal's structure and ground state.", "Its volume ends 6% smaller than in the measured structure from which it began. The calculation leaves out thermal and zero-point expansion."]}, "run_times": {"this_property": ["HSE06 single point with band energies (78 atoms, 12 k-points, bands at 4 k-points): 46 s on 32 vCPUs (Intel Xeon).", "r²SCAN single point, 2 runs (78 atoms): 10 s (16 k-points) and 32 s (60 k-points) on 16 vCPUs (Intel Xeon).", "r²SCAN single point with band energies, 2 runs (78 atoms, 16 k-points): 18 s (bands at 68 k-points) and 25 s (bands at 90 k-points) on 16 vCPUs (AMD EPYC).", "r²SCAN+SOC single point with band energies (78 atoms, 16 k-points, with a search for the band edges over many further k-points): 56 s on 16 vCPUs (Intel Xeon).", "Together these used 62 vCPU-minutes.", "Of these, the runs added for a study of the band edges with spin–orbit coupling (methods run: r²SCAN, r²SCAN+SOC) used 38 vCPU-minutes.", "A calculation may also rest on runs that weren't added for it."]}}